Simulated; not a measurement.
{"property": "hyperfine couplings of a paramagnetic defect, as ESR and ENDOR would see them", "host": "α-Al₂O₃", "formula": "Al2O3", "defect": "C on a site of Al", "symbol": "C_Al", "charge": 2, "spin_S": "1/2", "method": "Every coupling is calculated by DFT, and not measured, in the plane-wave PAW program VASP 6.6.1 (a patched build), with the tensors as in Szász, Hornos, Marsman and Gali (Phys. Rev. B 88, 075202). Each is under its method's name: the screened hybrid HSE06; DD-PBE0, an unscreened hybrid with a share of 1/ε∞ = 0.322 of exact exchange (with ε∞ from r²SCAN in our DFT code); the meta-GGA r²SCAN; or the GGA PBEsol. With less exact exchange a trapped carrier tends to spread further. The cell has 190 sites, on r²SCAN's lattice from our DFT code, with the Γ point alone, a cutoff of 400 eV and the PAW files Al_GW, C and O. The starting structure and the spin came from an earlier search over sites, shapes and spins, in r²SCAN and HSE06 in our DFT code. HSE06 relaxed it at that spin, aiming at forces under 0.05 eV/Å. Each method was then made self-consistent at that one structure and spin, from HSE06's orbitals. The contact term includes VASP's perturbative term for the core's polarisation at C and O, which VASP finds with a GGA's potential in every method. It leaves out the frozen core's polarisation at Al. The calculation is scalar-relativistic, with no spin–orbit coupling, and so has no g shift and no orbital term. It has no vibrations either. Nuclear spins, moments and abundances are from EasySpin's table, after Stone (IAEA INDC(NDS)-0658 and 0650).", "lab_check": "For nuclei other than transition-metal guests' own, the method passed its check against 73 measured couplings of 45 centres: HSE06's median error in a coupling's size was 7%, with 65 within 30%. DD-PBE0's was 7%, r²SCAN's 10% and PBEsol's 19%. HSE06's median error in 16 measured quadrupole couplings' sizes was 8%, and 58 of 71 centres had the point group of their source's model. Signs weren't checked, and many of the measured values were read from abstracts or from others' tables. Another 8 measured centres have no finished calculation.", "known_error": "In tests in HSE06 on a few centres, the largest coupling of the atom with the most spin changed by up to 7% in a cell twice as large (5 centres, in SiC, AlN, Si₃N₄ and HfO₂), by up to 3% with a higher cutoff and finer grids (9 centres), and by under 1% when relaxed further (10). In the first two of those tests, weaker couplings changed by up to 11% and 6%. All of those were at the Γ point. For five more centres in smaller cells of InGaZnO₄, In₂O₃ and ZnO, three of them at a mean-value point, the higher cutoff and finer grids changed none by over 4%. In narrower gaps the spin reaches further, and the errors are larger: for Se⁺ in Si, in PBEsol, 512 sites on a mesh changed the nearest Si's coupling by about 20%, and a weaker one by over a factor of two. Each PAW file was tested on a few small radicals or free ions, against all-electron X2C in PySCF in the same functional, with the coupling's operator by our own code. Each isotope below has VASP's error in a for the worst test with s-like spin, and for the worst with pure p or d spin, whose a comes from polarisation alone, where there was such a test. Those errors are percentages of the all-electron HSE06 value, and a positive one lies on the side away from zero. With p or d spin, much of r²SCAN's and PBEsol's difference from HSE06 in a is this error in the core's treatment, so b and the atoms' spins compare the functionals more fairly. The field gradients weren't tested in that way. Quadrupole couplings of B, Zn, Ga, Ge and In may be somewhat off. Searching 61 defects again, with three times the random moves, found a lower state at 7 of their 183 stable charges (4%).", "definitions": "Couplings are for H = S·A·I, with the state's whole spin S, and include the sign of the isotope's magnetic moment. The isotropic part a is the contact term. The axial part b is half of the dipolar principal value of largest size, so an axial tensor has a + 2b along its axis and a − b across it. At g = 2, 28.0 MHz splits a line by 1 mT. Vzz is the electric field gradient's principal value of largest size, and η is |Vxx − Vyy|/|Vzz|. In the methods other than HSE06, b and Vzz are from the principal values whose axes lie nearest to HSE06's. An atom's spin is the net spin, in electrons, of all the space that is nearer to it than to any other atom, so a vacancy's is shared among its neighbours. The parts by angular momentum are those within its PAW sphere, which misses much of a diffuse orbital and can take in some of a neighbour's. Places are in Å from the defect's middle. They and the axes are in the Cartesian frame of the primitive cell below. A small v is a vacancy.", "notes": ["The quadrupole coupling of Al may be somewhat too small, through its PAW file."], "structure_in_HSE06": {"in_words": "One C lies 0.84 Å from a 6-fold site of Al, with 3 O at 1.29 to 1.30 Å.", "atoms_as_element_x_y_z_spin": ["C 0.00 0.00 0.00 0.00", "O -1.29 0.00 0.04 0.00", "O 0.66 1.12 0.00 0.01", "O 0.66 -1.12 0.01 0.00", "O 1.62 -0.04 -2.35 0.76"]}, "spin_on_all_atoms_by_element": {"HSE06": {"Al": -0.02, "C": 0.0, "O": 1.02}, "DD-PBE0": {"Al": -0.02, "C": 0.0, "O": 1.02}, "r²SCAN": {"Al": -0.02, "C": 0.0, "O": 1.02}, "PBEsol": {"Al": -0.01, "C": 0.0, "O": 1.01}}, "isotopes": {"¹³C": {"I": "1/2", "γ/2π_MHz/T": 10.708, "natural_abundance_percent": 1.07, "tests_on_radicals": {"with s-like spin": {"all_electron_a_in_HSE06_MHz": 288, "VASP's_error_percent": {"HSE06": 1, "r²SCAN": 9, "PBEsol": 5}}, "with pure p spin": {"all_electron_a_in_HSE06_MHz": 83.2, "VASP's_error_percent": {"HSE06": 5, "r²SCAN": 40, "PBEsol": 19}}, "VASP's_error_in_b_in_HSE06_percent": 3}}, "¹⁷O": {"I": "5/2", "γ/2π_MHz/T": -5.774, "Q_barn": -0.0256, "natural_abundance_percent": 0.038, "tests_on_radicals": {"with s-like spin": {"all_electron_a_in_HSE06_MHz": -275, "VASP's_error_percent": {"HSE06": 3, "r²SCAN": 15, "PBEsol": 6}}, "with pure p spin": {"all_electron_a_in_HSE06_MHz": -58.8, "VASP's_error_percent": {"HSE06": 5, "r²SCAN": 69, "PBEsol": 19}}, "VASP's_error_in_b_in_HSE06_percent": 2}}, "²⁷Al": {"I": "5/2", "γ/2π_MHz/T": 11.103, "Q_barn": 0.1466, "natural_abundance_percent": 100.0, "tests_on_radicals": {"with s-like spin": {"all_electron_a_in_HSE06_MHz": 640, "VASP's_error_percent": {"HSE06": -1, "r²SCAN": -5, "PBEsol": 0}}, "with pure p spin": {"all_electron_a_in_HSE06_MHz": -118, "VASP's_error_percent": {"HSE06": 4, "r²SCAN": 11, "PBEsol": -4}}, "VASP's_error_in_b_in_HSE06_percent": 0}}}, "about_the_shells": "No symmetry was imposed on the runs. The approximate point group has those of the crystal's operations that keep the nearby atoms within 0.07 Å (0.2 Å in a flexible network, if its bonds match), and the main spins and their couplings within 15%, in HSE06 or on a mesh if one was run. Spins and tensors are averaged over it, since the supercell and its k-point often have less symmetry than the defect. Where they split like nuclei by more than that, the group found is too low. A shell is the nuclei of one element that lie about as far from the defect's middle and whose principal values match within about 5% of the largest, by symmetry or by chance. Its values are their mean, and its place, neighbours and axis are those of one of them. Only the defect's own atoms, those with the most spin and the most strongly coupled are given, and none that lies nearly as close to the defect's image in the next cell. The values are for one frozen structure, whose spin can be gathered on fewer atoms than ESR finds. A real centre that hops or tunnels between like distortions shows their average, and one on another of the host's sites may differ.", "approximate_point_group": "C1", "shells": [{"nucleus": "¹³C", "count": 1, "role": "the defect's own", "place_Å": "0.00 0.00 0.00", "from_the_nearest_atom_with_the_most_spin_Å": 2.85, "neighbours": "3 O at 1.29 to 1.30 Å", "spin_on_each_atom": {"HSE06": 0.0, "DD-PBE0": 0.0, "r²SCAN": 0.0, "PBEsol": 0.0}, "isotropic_a_MHz": {"HSE06": -0.1, "DD-PBE0": -0.09, "r²SCAN": -0.07, "PBEsol": -0.33}, "core's_part_of_a_in_HSE06_MHz": -0.08, "axial_b_MHz": {"HSE06": 0.8, "DD-PBE0": 0.84, "r²SCAN": 0.7, "PBEsol": 0.54}, "principal_values_in_HSE06_MHz": [1.51, -0.93, -0.87], "axis_of_b_in_HSE06": "-0.55 -0.03 0.83"}, {"nucleus": "¹⁷O", "count": 1, "role": "the one with the most spin in HSE06", "place_Å": "1.62 -0.04 -2.35", "neighbours": "3 Al at 1.86 to 2.02 Å", "spin_on_each_atom": {"HSE06": 0.764, "DD-PBE0": 0.809, "r²SCAN": 0.667, "PBEsol": 0.539}, "spin_in_its_sphere_in_HSE06": {"s": 0.012, "p": 0.627}, "isotropic_a_MHz": {"HSE06": -51.5, "DD-PBE0": -58.4, "r²SCAN": -87.0, "PBEsol": -24.0}, "core's_part_of_a_in_HSE06_MHz": 99.9, "axial_b_MHz": {"HSE06": -119, "DD-PBE0": -125, "r²SCAN": -105, "PBEsol": -83.0}, "principal_values_in_HSE06_MHz": [-290, 67.6, 67.4], "axis_of_b_in_HSE06": "-0.48 0.36 0.80", "quadrupole_coupling_eQVzz/h_MHz": {"HSE06": -12.4, "DD-PBE0": -13.3, "r²SCAN": -10.4, "PBEsol": -7.5}, "η_in_HSE06": 0.24}, {"nucleus": "¹⁷O", "count": 1, "place_Å": "3.09 0.11 -4.29", "from_the_nearest_atom_with_the_most_spin_Å": 2.44, "neighbours": "4 Al at 1.88 to 2.04 Å", "spin_on_each_atom": {"HSE06": 0.155, "DD-PBE0": 0.132, "r²SCAN": 0.178, "PBEsol": 0.186}, "spin_in_its_sphere_in_HSE06": {"s": 0.004, "p": 0.138}, "isotropic_a_MHz": {"HSE06": -23.4, "DD-PBE0": -24.6, "r²SCAN": -30.2, "PBEsol": -14.8}, "core's_part_of_a_in_HSE06_MHz": 22.5, "axial_b_MHz": {"HSE06": -27.1, "DD-PBE0": -23.4, "r²SCAN": -30.2, "PBEsol": -30.0}, "principal_values_in_HSE06_MHz": [-77.6, 3.72, 3.59], "axis_of_b_in_HSE06": "-0.60 -0.15 0.78", "quadrupole_coupling_eQVzz/h_MHz": {"HSE06": -1.06, "DD-PBE0": -0.92, "r²SCAN": -1.31, "PBEsol": -1.34}, "η_in_HSE06": 0.89}, {"nucleus": "²⁷Al", "count": 1, "place_Å": "2.42 1.48 -3.07", "from_the_nearest_atom_with_the_most_spin_Å": 1.86, "neighbours": "6 O at 1.83 to 1.97 Å", "spin_on_each_atom": {"HSE06": -0.008, "DD-PBE0": -0.009, "r²SCAN": -0.007, "PBEsol": -0.004}, "spin_in_its_sphere_in_HSE06": {"s": -0.003, "p": -0.005, "d": -0.001}, "isotropic_a_MHz": {"HSE06": -26.1, "DD-PBE0": -26.6, "r²SCAN": -23.5, "PBEsol": -19.4}, "axial_b_MHz": {"HSE06": 1.16, "DD-PBE0": 1.25, "r²SCAN": 0.88, "PBEsol": 0.75}, "principal_values_in_HSE06_MHz": [-27.6, -26.9, -23.8], "axis_of_b_in_HSE06": "0.51 0.72 -0.47", "quadrupole_coupling_eQVzz/h_MHz": {"HSE06": -2.0, "DD-PBE0": -2.05, "r²SCAN": -2.04, "PBEsol": -2.47}, "η_in_HSE06": 0.61}, {"nucleus": "²⁷Al", "count": 1, "place_Å": "2.46 -1.38 -1.34", "from_the_nearest_atom_with_the_most_spin_Å": 1.88, "neighbours": "5 O at 1.80 to 1.93 Å", "spin_on_each_atom": {"HSE06": -0.004, "DD-PBE0": -0.004, "r²SCAN": -0.004, "PBEsol": -0.002}, "spin_in_its_sphere_in_HSE06": {"s": -0.002, "p": -0.004}, "isotropic_a_MHz": {"HSE06": -19.1, "DD-PBE0": -19.9, "r²SCAN": -18.3, "PBEsol": -14.9}, "axial_b_MHz": {"HSE06": 1.08, "DD-PBE0": 1.1, "r²SCAN": 0.86, "PBEsol": 0.79}, "principal_values_in_HSE06_MHz": [-20.3, -20.0, -16.9], "axis_of_b_in_HSE06": "-0.35 0.69 -0.64", "quadrupole_coupling_eQVzz/h_MHz": {"HSE06": 5.63, "DD-PBE0": 5.58, "r²SCAN": 5.56, "PBEsol": 5.88}, "η_in_HSE06": 0.83}, {"nucleus": "²⁷Al", "count": 1, "place_Å": "-0.08 0.01 -3.43", "from_the_nearest_atom_with_the_most_spin_Å": 2.02, "neighbours": "6 O at 1.86 to 2.02 Å", "spin_on_each_atom": {"HSE06": -0.005, "DD-PBE0": -0.005, "r²SCAN": -0.006, "PBEsol": -0.004}, "spin_in_its_sphere_in_HSE06": {"s": -0.001, "p": -0.003, "d": -0.001}, "isotropic_a_MHz": {"HSE06": -10.7, "DD-PBE0": -10.7, "r²SCAN": -10.8, "PBEsol": -11.0}, "axial_b_MHz": {"HSE06": 0.92, "DD-PBE0": 1.0, "r²SCAN": 0.68, "PBEsol": 0.49}, "principal_values_in_HSE06_MHz": [-11.7, -11.5, -8.83], "axis_of_b_in_HSE06": "0.87 -0.02 0.49", "quadrupole_coupling_eQVzz/h_MHz": {"HSE06": 4.16, "DD-PBE0": 4.36, "r²SCAN": 3.55, "PBEsol": 3.09}, "η_in_HSE06": 0.54}, {"nucleus": "¹⁷O", "count": 1, "place_Å": "-0.74 1.34 -2.30", "from_the_nearest_atom_with_the_most_spin_Å": 2.73, "neighbours": "3 Al at 1.77 to 1.86 Å", "spin_on_each_atom": {"HSE06": 0.02, "DD-PBE0": 0.016, "r²SCAN": 0.031, "PBEsol": 0.045}, "spin_in_its_sphere_in_HSE06": {"s": 0.001, "p": 0.018}, "isotropic_a_MHz": {"HSE06": -3.87, "DD-PBE0": -4.03, "r²SCAN": -5.27, "PBEsol": -2.88}, "core's_part_of_a_in_HSE06_MHz": 2.89, "axial_b_MHz": {"HSE06": -3.84, "DD-PBE0": -3.3, "r²SCAN": -5.57, "PBEsol": -7.15}, "principal_values_in_HSE06_MHz": [-11.6, -0.05, -0.01], "axis_of_b_in_HSE06": "0.81 -0.57 0.13", "quadrupole_coupling_eQVzz/h_MHz": {"HSE06": 3.91, "DD-PBE0": 3.9, "r²SCAN": 3.78, "PBEsol": 3.58}, "η_in_HSE06": 0.25}, {"nucleus": "²⁷Al", "count": 1, "place_Å": "4.78 0.01 -3.48", "from_the_nearest_atom_with_the_most_spin_Å": 3.36, "neighbours": "6 O at 1.85 to 1.97 Å", "spin_on_each_atom": {"HSE06": 0.0, "DD-PBE0": -0.001, "r²SCAN": -0.001, "PBEsol": 0.0}, "spin_in_its_sphere_in_HSE06": {"s": -0.001, "p": -0.001}, "isotropic_a_MHz": {"HSE06": -5.38, "DD-PBE0": -4.85, "r²SCAN": -6.23, "PBEsol": -5.56}, "axial_b_MHz": {"HSE06": 0.47, "DD-PBE0": 0.46, "r²SCAN": 0.47, "PBEsol": 0.51}, "principal_values_in_HSE06_MHz": [-6.1, -5.59, -4.44], "axis_of_b_in_HSE06": "1.00 -0.01 -0.02", "quadrupole_coupling_eQVzz/h_MHz": {"HSE06": 1.98, "DD-PBE0": 2.01, "r²SCAN": 1.86, "PBEsol": 1.83}, "η_in_HSE06": 0.57}], "agreement_between_methods": {"about": "Each is against HSE06. The overlap is 1 − Σ|s − s′|/Σ(|s| + |s′|) over all atoms, and is 1 where their spins are the same. The counts and the mean are over the shells above that have a principal value of 5 MHz or more in HSE06, and the mean is of the changes' sizes, in the principal value whose axis lies nearest to that of HSE06's largest.", "DD-PBE0": {"overlap_of_the_atoms'_spins": 0.96, "shells_with_the_same_sign_of_a": "7 of 7", "same_strongest_shell": true, "mean_change_in_the_largest_principal_value_percent": 6}, "r²SCAN": {"overlap_of_the_atoms'_spins": 0.9, "shells_with_the_same_sign_of_a": "7 of 7", "same_strongest_shell": true, "mean_change_in_the_largest_principal_value_percent": 13}, "PBEsol": {"overlap_of_the_atoms'_spins": 0.78, "shells_with_the_same_sign_of_a": "7 of 7", "same_strongest_shell": true, "mean_change_in_the_largest_principal_value_percent": 20}}, "host_crystal": {"space_group": "R-3c", "primitive_cell_Å": ["-4.7596 0.0000 0.0000", "2.3798 -4.1219 0.0000", "-2.3798 1.3740 4.3321"], "supercell_matrix": [[-2, -3, -1], [0, 2, -1], [3, 0, -1]], "nearest_image_Å": 12.7}, "run_times": ["a rough start in PBEsol or PBEsol+U, an HSE06 relaxation, and the couplings in HSE06 and then in the three other methods, in VASP (190 atoms): 7,440 s on 16 vCPUs (AMD EPYC)."]}